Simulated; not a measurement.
{"formula": "BaLa4Al5", "space_group": "P4/mmm", "property": "optical response and colour of a metal", "method": {"name": "r²SCAN", "program": "dft", "known_error": "In our tests on 21 metals, its reflectance near 633 nm missed the measured one by 4 percentage points in the median, but by 19 to 28 in copper, TiN and AuAl₂, and in an earlier test by 38 in VN."}, "notes": ["The spectrum is that of independent particles, without local fields or spin–orbit coupling. The free electrons' damping isn't calculated, but taken as 0.1 eV. The transitions between bands are smeared by 0.1 eV, and their lifetimes, which would smooth peaks and dips, are left out.", "A reflectance is a flat surface's at normal incidence, and the colour is that of its mirror reflection in daylight. They and ε are means over polarisations. The film is free-standing and has that mean ε, and the sunlight is AM1.5G. The sphere is far smaller than the wavelength, and a value for a range is a mean over photon energy. The dip is the lowest clear local minimum from 390 to 750 nm, and its place is only rough.", "r²SCAN misplaces the f levels of La, so the transitions from or to them are unreliable.", "The lowest plasmon is taken as the first energy at which ε₁ rises through zero with an ε₂ under 2, or under 5 if that zero is sharp. The strongest peak of energy loss can lie far higher. Over 8 eV ε₁ often grazes zero, so the plasmon can be many eV wide, and another zero could have counted. Its energy hasn't been tested against measurement."], "structure": {"cell": {"a": 3.874, "c": 19.441}, "sites": [["Ba", "1a", 0, 0, 0], ["La", "2g", 0, 0, 0.2099], ["La", "2g", 0, 0, 0.4036], ["Al", "1d", 0.5, 0.5, 0.5], ["Al", "2h", 0.5, 0.5, 0.1203], ["Al", "2h", 0.5, 0.5, 0.3071]], "relaxed_in": "r²SCAN", "starting_structure": "a guess, made by putting other elements into a known structure and scaling its cell"}, "values": {"unscreened_plasma_energy_of_free_electrons_eV": 3.03, "least_unscreened_plasma_energy_over_polarisations_eV": 2.32, "polarisation_of_plasmon_and_onset": "across c", "lowest_plasmon_eV": 11.56, "interband_onset_eV": null, "reflectance_percent": {"450 nm": 65, "550 nm": 60, "633 nm": 59, "650 nm": 60}, "permittivity_at_633_nm": {"ε1": -3.7, "ε2": 23}, "dip_in_reflectance": {"wavelength_nm": 600, "reflectance_percent": 58}, "interband_ε2": {"0.5 eV": 28, "0.75 eV": 24, "1 eV": 36, "1.25 eV": 42, "1.5 eV": 38, "2 eV": 22, "3 eV": 9.7, "5 eV": 4.6}, "plasmonic_quality_−ε1/ε2_at_633_nm": 0.16, "colour_CIELAB": {"L*": 82, "a*": 0, "b*": -4, "C*": 4}, "sunlight_absorbed_by_an_opaque_piece_percent": 39, "daylight_through_a_10_nm_film_percent": 19, "width_of_hyperbolic_range_eV": 0.0, "absorption_of_a_small_sphere_in_water_um2_per_um3": {"400 to 700 nm": 15, "700 to 1350 nm": 3.6}, "mean_interband_ε2_from_800_to_2500_nm": 34}, "ground_state": {"method": "r²SCAN", "program": "dft", "energy_above_hull_meV_per_atom": 133, "magnetic_order": "none"}, "notes_on_the_results": {"notes": ["The free electrons' plasma energy is 3.03 eV (3.3 across c and 2.3 along c). The plasmon is given for light polarised across c, where the crystal conducts best. That polarisation's ε₁ first rises through zero at 0.54 eV, but with an ε₂ of 27 that is too damped to count as a plasmon. The lowest zero that is sharp, or has little loss, is the plasmon at 11.56 eV.", "Up to 8 eV, the mean ε₂ of the transitions between bands has local peaks of 43 at 1.2 eV and 5.8 at 5.7 eV. For light polarised across c, the ε₂ of the transitions between bands is already over 1 at 0.3 eV, the lowest energy that is looked at, so no onset is given. A clear window, in which it stays under 1 just above the plasmon, is looked for only where the plasmon lies under 5 eV.", "Between 0.5 and 5 eV, a small sphere of it in water absorbs with its most prominent peak at 4.28 eV, where its cross-section for each volume is 104 μm² per μm³ and ε is −3.1 + 4.3i for the polarisation that absorbs most. The sphere's plasmon needs ε₁ near −3.5 and a small ε₂.", "From 0.3 eV, the lowest energy that is looked at, to 0.53 eV, ε₁ is negative for one polarisation and positive for another, and that is the widest of several such stretches. But to count as hyperbolic it has to be larger in size than ε₂ in both, and no such range is 0.05 eV wide. Within that stretch it comes nearest at 0.48 eV, where ε is −8.6 + 28i across c and 8.7 + 51i along c."]}, "run_times": {"this_property": ["r²SCAN single point with independent-particle optics (10 atoms, 256 k-points, 128-point k-mesh for the optics, 171 bands, k·p interpolation between the k-points): 2.5 min on 4 vCPUs (AMD EPYC)."]}}